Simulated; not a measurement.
{"formula": "SnSe", "space_group": "Pnma", "property": "point defect", "of": {"defect": "Br on Se's site"}, "method": {"name": "HSE06 supercell at one k-point, with the atoms relaxed from where r²SCAN+rVV10 left them after a search in PBEsol, and corrected for its size, with r²SCAN+rVV10's changes of energy in a larger supercell of 96 atoms", "program": "VASP 6.6.1, with our DFT code for the band gap and the permittivities, and pydefect 0.10.1 for the correction", "known_error": "Twenty donors' levels were 0.13 eV from measured ones on average, but the eight deeper than 0.1 eV were 0.3 off and the worst 1.2; those tests had no larger supercell and no relaxation in the hybrid."}, "notes": ["Charges from +1 to −1 were calculated, in a supercell of 48 atoms whose images lie 10.0 Å apart. There, at one mean-value k-point, away from Γ, VASP relaxed eleven defect structures with PBEsol, and then, with r²SCAN+rVV10, the best at each charge that the defect held. A relaxation stops, often at its first step in the second functional, once it is predicted to gain under 4 meV more in the first or 8 meV in the second, and that gain is counted. One that runs out of steps may have up to 50 meV left. The size correction (after Kumagai and Oba) uses a static permittivity of 26 to 37 by axis.", "A DX centre isn't ruled out, since the search has missed that deep state of charge −1 in other such donors. Only the nearest neighbours are listed, so longer bonds may be left out.", "A shallow level's depth isn't the hybrid's own, since the model takes its mass and permittivity from the study in r²SCAN."], "caution": "Some of these results are doubtful; see the notes after them.", "values": {"host_band_gap_eV": 1.04, "stable_charges": [1, 0], "further_charges_may_be_stable": true, "transition_levels": [{"charges": "+1/0", "above_valence_band_eV": 1.04, "below_conduction_band_eV": 0.0, "kind": "shallow donor"}]}, "structure": {"cell": {"a": 11.528, "b": 4.121, "c": 4.577}, "sites": [["Sn", "4c", 0.1179, 0.25, 0.1162], ["Se", "4c", 0.3536, 0.25, 0.0145]], "relaxed_in": "r²SCAN+rVV10", "starting_structure": "a calculated one from the Materials Project"}, "ground_state": {"method": "r²SCAN+rVV10", "program": "our DFT code", "energy_above_hull_meV_per_atom": 0, "magnetic_order": "none"}, "notes_on_the_results": {"notes": ["VASP then relaxed the perfect cell and two of the defect's structures in HSE06, on the same lattice but without dispersion forces. The perfect cell's atoms moved by up to 0.02 Å, which gained 0.01 eV, and the defect's structures were given the same moves beforehand. The valence-band top is the perfect cell's highest level, moved by r²SCAN's step from its k-point to the true top, and the gap of 1.0 eV is HSE06's by our DFT code. These values leave out spin–orbit coupling, which narrows the ground state's gap by 0.03 eV.", "With r²SCAN+rVV10, VASP also relaxed the states that are stable or nearly so in a larger supercell, of 96 atoms whose images lie 14.7 Å apart, and corrected them likewise. That changed their energies by −0.01 eV at +1. HSE06 wasn't run in that cell, and its energies at those charges are given the same changes.", "As the Fermi level rises through the gap, the defect's charge goes from +1 to 0. (+1/0) is shallow: no deeper state of its electron was found, and a hydrogen-like model with a calculated band mass of 0.24 free-electron masses binds it by under 0.01 eV. No negative state was found to be stable in the gap.", "Counting from the valence-band top, the study from r²SCAN+rVV10's energies, in the same gap, has (+1/0) shallow, under 0.01 eV from the conduction-band bottom by a hydrogen-like model.", "At a charge of +1, it has 5 Sn at 2.93 to 3.56 Å, where Se had 5 Sn at 2.75 to 3.48 Å.", "In HSE06 some of the charge is in a band at a charge of 0, so that state is left out.", "The defect's own relaxation in HSE06 gained 0.01 eV at +1.", "These further numbers aren't settled. A state at a charge of 0 isn't counted, since some of the charge is in a band. If it is counted, then by HSE06's own states, at +1 and 0, (+1/0) lies 0.08 eV inside the conduction band. The energy of so spread an electron depends on the cell. At its one k-point, the perfect crystal's lowest empty level lies 0.33 eV above the conduction-band bottom, and the electron gains up to 0.10 eV by exchange with itself.", "The remaining notes are on the crystal's structure and ground state.", "At its size, the gap in r²SCAN+rVV10 is typically 20 to 40% too narrow, by our tests, and can be under half the real one."]}, "run_times": {"this_property": ["Our DFT code, r²SCAN single point, 2 runs (8 atoms): 13 s (192 k-points) and 19 s (48 k-points) on 4 vCPUs.", "Our DFT code, r²SCAN single point with band energies, 4 runs (8 atoms): from 7 s (96 k-points, bands at 4 k-points) to 11 s (48 k-points, bands at 50 k-points) on 4 vCPUs, summing to 35 s.", "Our DFT code, HSE06 single point with band energies (8 atoms, 72 k-points, bands at 7 k-points): 93 s on 16 vCPUs (AMD EPYC).", "Our DFT code, r²SCAN DFPT Γ-point phonons, permittivity and Born charges with their ground state (8 atoms, 100 k-points, 440-point k-mesh for the density and further k-points of its own for the field's response): 1.7 min on 16 vCPUs (AMD EPYC).", "pydefect, finite-size charge corrections, 12 runs: 2 to 3 s each on 4 vCPUs, summing to 27 s.", "Its runs, timed or not, include those on the perfect crystal, and the semilocal search for the defect's structures."]}}